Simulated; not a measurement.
{"material": "amorphous Ta₀.₆Al₀.₄O₂.₁ on InGaAs₂", "family": "amorphous insulators on silicon, germanium and other cubic channels", "design": {"channel": "InGaAs2", "host": "Ta", "guest": "Al", "share": 0.4, "nitrogen": 0}, "what": "one cell of amorphous Ta₀.₆Al₀.₄O₂.₁", "formula": "Al14Ta20O71", "method": "Quenched from the melt with the learned potential PET-MAD, which also gave the vibrations, and relaxed with its cell in r²SCAN (our DFT code). The gap with vibrations is from one snapshot, so its difference from the gap at rest is noisy. A gap is at Γ. It passes over one filled level for every 20 anions, and up to as many empty ones that are spread over fewer than ten atoms. The optical permittivity is from r²SCAN in VASP.", "check_against_measurements": {"summary": "This method failed its check, against internal photoemission from one group on 12 channels and photoemission from seven groups on silicon. Between channels, a change in the insulator's conduction edge over the channel's valence edge was 0.68 eV off (root mean square), where 0.5 was allowed and predicting no change gives 0.70. A change of insulator was 0.69 eV off for electrons, against 0.64, and 0.87 for holes, against 0.92. Without silica, both were about twice as far off as predicting no change. Against internal photoemission, the conduction edges of insulators other than silica lay 0.5 eV too low on silicon, on average, and 0.5 eV too high on germanium. Barriers for holes were 0.7 eV too high on average, and Al₂O₃'s and HfO₂'s on silicon 0.9 to 2.3 eV too high. Nine of the alloy channels weren't compared, SiGe among them. The channel's gap, which the barrier for electrons subtracts, is unchecked, as are the density, the permittivity and the bonds.", "properties": {}}, "caveats": ["By our own rule, a cell is partly crystallised if its cations' strongest Bragg peak is over half a perfect crystal's. Glassy ones have 0.15 to 0.4 of it, and some lie between.", "The hybrid's gaps of these glasses can miss those of real films by about 2 eV either way. Silica's is 9.9 eV against a measured 8.9 (Afanas'ev and Stesmans, 2000)."], "quench_ps": 13.8, "partly_crystallised": false, "density_g_cm3": 5.289, "optical_permittivity_zz": 3.161, "gap_ev": {"r2scan": 4.185, "hse06": 5.308, "dielectric_dependent_pbe0": 6.715, "dielectric_dependent_pbe0_with_vibrations": 6.285}, "cations": {"Al": {"anions_around": 4.357, "median_bond_angstrom": 1.784}, "Ta": {"anions_around": 5.55, "median_bond_angstrom": 1.958}}, "largest_force_left_ev_angstrom": 0.064, "structure_from_learned_potential": {"lattice_angstrom": [[11.74, 0.0, 0.0], [0.0, 11.74, 0.0], [0.0, 0.0, 11.74]], "sites_fractional": [["O", 0.4855, 0.9563, 0.7987], ["O", 0.058, 0.8101, 0.4677], ["O", 0.5182, 0.4059, 0.1046], ["O", 0.5898, 0.7341, 0.4093], ["O", 0.9084, 0.599, 0.2376], ["O", 0.1893, 0.2031, 0.2866], ["O", 0.7414, 0.884, 0.6941], ["O", 0.7759, 0.5678, 0.7779], ["Ta", 0.5104, 0.0653, 0.9116], ["O", 0.1754, 0.5415, 0.1057], ["Ta", 0.8706, 0.7276, 0.113], ["O", 0.8445, 0.2194, 0.5138], ["O", 0.6642, 0.4198, 0.9409], ["Ta", 0.7904, 0.5629, 0.6222], ["Ta", 0.7686, 0.5154, 0.2832], ["O", 0.0622, 0.6276, 0.9065], ["Al", 0.2827, 0.1653, 0.6028], ["O", 0.2965, 0.0271, 0.6749], ["O", 0.9906, 0.0116, 0.363], ["O", 0.3616, 0.5588, 0.0142], ["Al", 0.4473, 0.9372, 0.1681], ["Al", 0.9367, 0.2049, 0.1042], ["Ta", 0.7777, 0.0121, 0.7899], ["O", 0.0656, 0.9727, 0.6308], ["O", 0.6403, 0.2413, 0.4616], ["O", 0.6733, 0.0178, 0.9044], ["Ta", 0.0954, 0.972, 0.4724], ["O", 0.3924, 0.7991, 0.1722], ["O", 0.6415, 0.6601, 0.606], ["O", 0.0343, 0.2063, 0.9867], ["Al", 0.4542, 0.2952, 0.7464], ["O", 0.2729, 0.6067, 0.8153], ["O", 0.3956, 0.558, 0.2377], ["O", 0.7419, 0.8817, 0.4463], ["Ta", 0.1928, 0.5463, 0.9369], ["O", 0.3891, 0.1546, 0.4764], ["Al", 0.1634, 0.9776, 0.7436], ["O", 0.3309, 0.8003, 0.667], ["O", 0.7538, 0.1396, 0.7039], ["Al", 0.5974, 0.5853, 0.4553], ["O", 0.7454, 0.4472, 0.1481], ["O", 0.4421, 0.9937, 0.0311], ["O", 0.2025, 0.681, 0.2703], ["Ta", 0.6841, 0.8212, 0.3024], ["Ta", 0.2908, 0.1024, 0.356], ["Al", 0.7111, 0.2489, 0.6064], ["Al", 0.0683, 0.2882, 0.3162], ["O", 0.9828, 0.2892, 0.7226], ["O", 0.5871, 0.9109, 0.2239], ["O", 0.0602, 0.5829, 0.4054], ["Ta", 0.025, 0.6698, 0.5328], ["O", 0.7768, 0.3902, 0.6189], ["Ta", 0.6573, 0.8208, 0.5698], ["Ta", 0.7679, 0.2272, 0.3468], ["O", 0.177, 0.1207, 0.4999], ["O", 0.0491, 0.317, 0.4644], ["O", 0.4468, 0.4155, 0.8325], ["O", 0.9129, 0.0204, 0.8657], ["O", 0.3697, 0.3002, 0.6176], ["O", 0.5214, 0.4683, 0.5172], ["O", 0.811, 0.6222, 0.0138], ["O", 0.9183, 0.8173, 0.9888], ["Ta", 0.0886, 0.7923, 0.971], ["Al", 0.0223, 0.0486, 0.971], ["O", 0.6671, 0.2625, 0.2301], ["O", 0.9406, 0.2321, 0.2524], ["O", 0.5825, 0.6177, 0.9281], ["O", 0.5824, 0.1952, 0.0018], ["O", 0.8147, 0.252, 0.0383], ["O", 0.1328, 0.6595, 0.6411], ["Al", 0.4858, 0.4433, 0.2488], ["Ta", 0.0775, 0.5766, 0.2401], ["O", 0.1128, 0.9391, 0.0188], ["O", 0.7206, 0.6882, 0.2175], ["O", 0.2293, 0.7289, 0.0156], ["O", 0.1499, 0.8366, 0.8131], ["O", 0.8271, 0.3856, 0.3584], ["O", 0.8369, 0.8633, 0.2221], ["Ta", 0.1008, 0.2513, 0.8288], ["O", 0.6028, 0.5138, 0.3149], ["O", 0.9406, 0.0539, 0.1091], ["Ta", 0.3128, 0.6647, 0.1564], ["O", 0.0332, 0.7121, 0.1265], ["Ta", 0.4956, 0.4906, 0.9602], ["O", 0.1584, 0.3903, 0.8927], ["O", 0.9503, 0.5041, 0.588], ["O", 0.2014, 0.233, 0.7146], ["O", 0.7506, 0.5675, 0.4535], ["O", 0.8751, 0.7017, 0.5959], ["Ta", 0.4876, 0.3141, 0.4972], ["Al", 0.8986, 0.0033, 0.2445], ["Ta", 0.6712, 0.3073, 0.0661], ["Al", 0.2308, 0.7237, 0.7343], ["O", 0.5265, 0.9018, 0.5794], ["Al", 0.722, 0.56, 0.915], ["O", 0.3919, 0.0482, 0.2494], ["O", 0.1217, 0.0823, 0.8464], ["O", 0.5734, 0.279, 0.657], ["O", 0.4282, 0.1785, 0.8332], ["O", 0.7819, 0.0767, 0.3041], ["Al", 0.4088, 0.9207, 0.6778], ["O", 0.231, 0.9529, 0.3818], ["Ta", 0.9409, 0.3393, 0.5739], ["O", 0.0788, 0.4199, 0.2509], ["O", 0.4434, 0.3366, 0.345]]}, "structure_after_r2scan": {"lattice_angstrom": [[12.289, -0.186, -0.028], [-0.186, 11.33, -0.036], [-0.028, -0.036, 11.578]], "sites_fractional": [["O", 0.4758, 0.9399, 0.803], ["O", 0.0526, 0.7979, 0.4484], ["O", 0.5243, 0.4095, 0.1043], ["O", 0.6078, 0.7453, 0.4118], ["O", 0.9129, 0.6001, 0.2413], ["O", 0.1804, 0.2047, 0.281], ["O", 0.7344, 0.878, 0.6972], ["O", 0.7758, 0.5836, 0.7832], ["Ta", 0.5144, 0.0538, 0.9136], ["O", 0.1842, 0.5319, 0.1134], ["Ta", 0.8837, 0.7355, 0.1228], ["O", 0.8259, 0.2091, 0.5145], ["O", 0.662, 0.4315, 0.9386], ["Ta", 0.7922, 0.5694, 0.6259], ["Ta", 0.7688, 0.5259, 0.2854], ["O", 0.0767, 0.6239, 0.9108], ["Al", 0.2835, 0.1672, 0.6015], ["O", 0.298, 0.0289, 0.6791], ["O", 0.987, 0.0202, 0.3696], ["O", 0.3654, 0.5619, 0.019], ["Al", 0.4544, 0.9381, 0.181], ["Al", 0.9322, 0.2105, 0.0891], ["Ta", 0.7709, 0.0084, 0.7948], ["O", 0.0782, 0.9571, 0.6246], ["O", 0.6325, 0.2369, 0.4607], ["O", 0.6678, 0.0008, 0.9087], ["Ta", 0.0943, 0.9645, 0.4633], ["O", 0.3937, 0.7979, 0.19], ["O", 0.6457, 0.659, 0.6076], ["O", 0.0262, 0.2115, 0.9736], ["Al", 0.4601, 0.2932, 0.7513], ["O", 0.2781, 0.6068, 0.8159], ["O", 0.3979, 0.5517, 0.2475], ["O", 0.7371, 0.9077, 0.4609], ["Ta", 0.2026, 0.5458, 0.9413], ["O", 0.3805, 0.1562, 0.4749], ["Al", 0.1689, 0.9744, 0.7405], ["O", 0.3238, 0.7963, 0.6526], ["O", 0.7405, 0.1407, 0.7126], ["Al", 0.6046, 0.5893, 0.4567], ["O", 0.742, 0.456, 0.1484], ["O", 0.4502, 0.9891, 0.0401], ["O", 0.2039, 0.6702, 0.281], ["Ta", 0.705, 0.854, 0.3055], ["Ta", 0.2823, 0.1055, 0.3488], ["Al", 0.7033, 0.2476, 0.6092], ["Al", 0.0565, 0.2765, 0.3093], ["O", 0.9802, 0.2848, 0.7163], ["O", 0.5913, 0.9156, 0.2288], ["O", 0.0622, 0.5605, 0.4052], ["Ta", 0.0263, 0.6579, 0.5302], ["O", 0.7752, 0.3896, 0.6233], ["Ta", 0.6446, 0.8276, 0.5681], ["Ta", 0.7512, 0.2222, 0.3475], ["O", 0.1825, 0.1159, 0.4959], ["O", 0.0299, 0.3032, 0.4576], ["O", 0.4545, 0.42, 0.8352], ["O", 0.9071, 0.0176, 0.8592], ["O", 0.3755, 0.3004, 0.625], ["O", 0.5222, 0.4705, 0.5142], ["O", 0.8031, 0.6425, 0.0218], ["O", 0.9416, 0.8185, 0.9939], ["Ta", 0.102, 0.794, 0.9781], ["Al", 0.0169, 0.0456, 0.9622], ["O", 0.6619, 0.2568, 0.2245], ["O", 0.9341, 0.2072, 0.2464], ["O", 0.5839, 0.6343, 0.9347], ["O", 0.5921, 0.1938, 0.993], ["O", 0.8136, 0.2638, 0.0353], ["O", 0.13, 0.6554, 0.64], ["Al", 0.4929, 0.4434, 0.2508], ["Ta", 0.0775, 0.5694, 0.2386], ["O", 0.1175, 0.9508, 0.018], ["O", 0.7389, 0.7016, 0.238], ["O", 0.2349, 0.7319, 0.0284], ["O", 0.1612, 0.8337, 0.8161], ["O", 0.8198, 0.3778, 0.3516], ["O", 0.8509, 0.8781, 0.2208], ["Ta", 0.0987, 0.252, 0.8179], ["O", 0.6077, 0.5186, 0.3133], ["O", 0.9365, 0.0541, 0.0949], ["Ta", 0.3139, 0.6588, 0.1704], ["O", 0.0414, 0.7072, 0.131], ["Ta", 0.4976, 0.5015, 0.9647], ["O", 0.1652, 0.3879, 0.8912], ["O", 0.9427, 0.5, 0.5846], ["O", 0.1946, 0.2371, 0.7015], ["O", 0.7504, 0.5638, 0.457], ["O", 0.8861, 0.7025, 0.5949], ["Ta", 0.4861, 0.3104, 0.4985], ["Al", 0.9052, 0.0331, 0.2435], ["Ta", 0.674, 0.3133, 0.0604], ["Al", 0.231, 0.7196, 0.7304], ["O", 0.5197, 0.9088, 0.5812], ["Al", 0.7168, 0.5789, 0.9191], ["O", 0.3908, 0.0518, 0.2542], ["O", 0.1149, 0.0803, 0.8374], ["O", 0.5707, 0.2771, 0.6565], ["O", 0.4361, 0.1716, 0.8371], ["O", 0.7723, 0.0631, 0.3005], ["Al", 0.4033, 0.9187, 0.6755], ["O", 0.2164, 0.9517, 0.3598], ["Ta", 0.9287, 0.3303, 0.5692], ["O", 0.0518, 0.4062, 0.2301], ["O", 0.4503, 0.3282, 0.3412]]}, "run_times": ["r²SCAN and HSE06 on the channel's crystal in our DFT code (8 atoms): 279 s on 16 vCPUs (AMD EPYC).", "melt, quench and vibrations of the glass with PET-MAD, 6 runs (105 atoms): 1,544 to 1,998 s each on 4 vCPUs (AMD EPYC, Intel Xeon).", "r²SCAN relaxation of the glass in our DFT code, 6 runs (105 atoms): 143 to 488 s each on 16 vCPUs (AMD EPYC).", "levels of the glass in our DFT code, once with HSE06 and twice with dielectric-dependent PBE0, 6 runs (105 atoms): 181 to 343 s each on 16 vCPUs (AMD EPYC).", "melt and quench of the insulator on the channel with PET-MAD, 10 runs (249 atoms): 1,349 to 2,766 s each on 16 vCPUs (AMD EPYC).", "r²SCAN relaxation of the stack in our DFT code, 10 runs (249 atoms): 269 to 1,065 s each on 16 vCPUs (AMD EPYC, Intel Xeon)."]}